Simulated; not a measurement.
{"formula": "Tl3Cd2MnF9", "space_group": "P-3m1", "property": "relaxed structure and formation energy", "method": {"name": "r²SCAN+U (U = 1.7 eV on Mn)", "program": "our DFT code", "known_error": "On oxides and halides with a U in our tests, it missed measured formation enthalpies by 0.03 eV per atom and volumes by 1% on average. Its competing phases and elements may have used any of our builds. Put on one zero, their energies agreed within 0.13 meV per atom in nine of ten, but about one magnetic run in fifty ended in another state."}, "notes": ["A learned potential took the relaxation's first steps, and DFT finished it. No distortion of lower symmetry was looked for, except any that an order of spins or orbitals brings, so the crystal may be unstable against one.", "The values with spin–orbit coupling rest on a further run, with no atom moved and the spins started along c. All the others leave it out. In our tests on six compounds, our DFT code and VASP differed by 0.01 eV per atom on average in the coupling's effect on the formation energy.", "The hull is built from a list of measured and predicted phases of these elements, in the same method. Most of those were relaxed by a learned potential and then loosely by DFT, which in a few left the potential's cell as it was.", "The energies of the metals with a U, and of O₂, F₂ and Cl₂, each have a shift that is fitted to measured formation enthalpies.", "In our tests on fluorides of Cr and Co, the method favoured the metal's higher valence by about 0.2 eV per metal atom, which bears on the energy above the hull.", "A label such as Tl1 counts that element's sites, in the structure's order.", "The formation energy is relative to hcp Tl, hcp Cd, Mn's fitted energy and F₂'s fitted energy.", "Our list of phases has no other structure of this formula, so none was compared.", "Its gap is called direct or indirect in the zone of the magnetic cell, which is twice as large as the crystal's primitive cell and folds its bands.", "In our tests on five chlorides and bromides, the gap in r²SCAN with a U was up to 1.5 eV too narrow. We have tested no fluoride, whose gap may be several eV too narrow.", "With spin–orbit coupling a gap in r²SCAN+U is usually too narrow, so it needn't be nearer the real one than the gap without.", "r²SCAN+U can choose the wrong magnetic order, or give one to a crystal that really has none."], "caution": "Some of these results are doubtful; see the notes after them.", "structure": {"cell": {"a": 6.153, "c": 7.534}, "sites": [["Tl", "1a", 0, 0, 0], ["Tl", "2d", "1/3", "2/3", 0.3301], ["Cd", "2d", "1/3", "2/3", 0.8254], ["Mn", "1b", 0, 0, 0.5], ["F", "3e", 0.5, 0, 0], ["F", "6i", 0.1615, 0.8385, 0.6605]], "relaxed_in": "r²SCAN+U (U = 1.7 eV on Mn)", "before_relaxation": {"source": "a calculated one from the Alexandria database", "space_group": "P-3m1", "cell": {"a": 6.266, "c": 7.667}, "sites": [["Tl", "1a", 0, 0, 0], ["Tl", "2d", "1/3", "2/3", 0.3294], ["Cd", "2d", "1/3", "2/3", 0.8249], ["Mn", "1b", 0, 0, 0.5], ["F", "3e", 0.5, 0, 0], ["F", "6i", 0.1612, 0.8388, 0.6602]]}}, "values": {"formation_energy_eV_per_atom": -2.372, "energy_above_hull_meV_per_atom": 3, "band_gap_eV": 2.57, "gap_is_direct": false, "least_direct_gap_eV": 2.66, "density_g_per_cm3": 7.15, "volume_Å3_per_atom": 16.47, "magnetic_order": "antiferromagnetic", "kind_of_order_is_decided_in_this_method": true, "net_moment_μB_per_formula_unit": 0.0, "formation_energy_with_spin_orbit_eV_per_atom": -2.331, "band_gap_with_spin_orbit_eV": 2.4, "dimensions_of_bonding": 3, "is_polar": false, "nearest_neighbours_Å": {"Mn–F": 2.1, "Cd–F": 2.21, "Tl–F": 3.06}, "neighbours": {"Tl1": "12 F at 3.08 Å [TlF₁₂ cuboctahedron]", "Tl2": "12 F (3 at 3.06, 6 at 3.08 and 3 at 3.09 Å) [TlF₁₂ cuboctahedron]", "Cd": "6 F at 2.21 Å [CdF₆ octahedron]", "Mn": "6 F at 2.10 Å [MnF₆ octahedron]", "F1": "2 Cd at 2.21 Å (180° apart) and 4 Tl (2 at 3.06 and 2 at 3.08 Å)", "F2": "1 Mn at 2.10 Å, 1 Cd at 2.21 Å (Mn–F–Cd 179°) and 4 Tl (3 at 3.08 and 1 at 3.09 Å)"}, "shortest_distances_of_other_pairs_Å": {"Tl–Cd": 3.73, "Tl–Mn": 3.77}, "lowest_mixture_of_other_formulas": [{"formula": "TlCdF3", "space_group": "Pbam", "share_of_atoms": 0.667, "formation_energy_eV_per_atom": -2.272, "structure_is_from": "the Materials Project"}, {"formula": "TlMnF3", "space_group": "Pm-3m", "share_of_atoms": 0.333, "formation_energy_eV_per_atom": -2.581, "structure_is_from": "the Materials Project"}], "energy_above_that_mixture_meV_per_atom": 3}, "notes_on_the_results": {"notes": ["Through its 12 F, Tl1 shares faces with 6 Tl, 6 Cd and 2 Mn, and corners with 12 Tl. Through its 12 F, Tl2 shares faces with 6 Tl, 5 Cd and 3 Mn, and corners with 12 Tl. Through its 6 F, Cd shares faces with 8 Tl, and corners with 3 Cd (Cd–F–Cd 180°) and 3 Mn. Through its 6 F, Mn shares faces with 8 Tl, and corners with 6 Cd.", "Occupations of the d shells' natural orbitals, out of 1 for each spin, with U = 1.7 eV on Mn: Mn, majority 1.00 × 3, 0.99 × 2 and minority 0.07 × 2, 0.02 × 3.", "Its band edges weren't searched for again with spin–orbit coupling, so its gap with that may be too wide."]}, "run_times": {"relaxation_and_ground_state": ["The learned potential PET-OMat, first guess at the structure, which DFT may not use (15 atoms): 14 s on 4 vCPUs (AMD EPYC).", "Our DFT code, r²SCAN+U single point, 4 runs (spin-polarised): from 10 s (15 atoms, 36 k-points) to 48 s (30 atoms, 24 k-points, light settings) on 4 vCPUs (Intel Xeon), summing to 1.7 min.", "Our DFT code, r²SCAN+U single point, 2 runs (30 atoms, spin-polarised, light settings): 10 s (24 k-points) and 14 s (18 k-points) on 16 vCPUs (Intel Xeon).", "Our DFT code, r²SCAN+U relaxation, 3 runs (spin-polarised): from 14 s (15 atoms, 144 k-points, 2 steps) to 29 s (30 atoms, 72 k-points, 2 steps) on 16 vCPUs (Intel Xeon), summing to 61 s.", "Our DFT code, r²SCAN+U single point with band energies, 3 runs (30 atoms, spin-polarised): from 13 s (16 k-points, bands at 11 k-points) to 2.1 min (72 k-points, bands at 65 k-points) on 16 vCPUs, summing to 2.8 min.", "Our DFT code, r²SCAN+U+SOC single point with band energies (30 atoms, 16 k-points, bands at 11 k-points): 71 s on 16 vCPUs (Intel Xeon).", "Together these used 95 vCPU-minutes."]}}